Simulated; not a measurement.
{"material": "amorphous LaAlO₃", "defect": "Pb in place of Al", "method": "These results are calculated by density functional theory, in the hybrid HSE06 unless a key names another functional. The film is modelled by 6 periodic cells, with no surface, which were chosen from 8 for a low energy and a wide gap. First the learned potential PET-MAD-S 1.6 quenched them from the melt at about 60 K/ps, with springs to keep hot anions from pairing. r²SCAN then aged each by keeping whichever of over 100 local disturbances lowered it, and r²SCAN+rVV10 relaxed it to zero stress. Plain r²SCAN then relaxed its atoms once more. Each site is a random Al atom of a cell. The film only relaxes about the defect, and isn't melted or annealed with it, so an impurity that was there during growth may be bonded otherwise. Our plane-wave PAW DFT code relaxed each charge at fixed volume and spin, first in r²SCAN (500 eV) from distorted starts and from the neighbouring charges' structures, and then in HSE06 (450 eV) from the best of those, at the k-point (¼, ¼, ¼), with Γ too for the band edges. Spin–orbit coupling and zero-point motion are left out. Charged cells have Kumagai and Oba's correction, and vertical levels that of Gake et al., both in our own code, with the film's dielectric constants from perturbation theory in r²SCAN, at Γ in one to three of its cells.", "known_error": "In our tests, mostly on vacancies, H and main-group guests in oxides and nitrides, a site's thermodynamic level in HSE06 moved by 0.05 eV in VASP at the same structures (root mean square), by 0.2 in a cell four times as large, and by 0.2 with 60% more starts, which moved a mean of six sites by 0.1. Most hardly moved, and a few by 1 eV or more. Those starts moved HSE06's vertical levels by 0.4 eV, and formation energies in both HSE06 and r²SCAN by 0.2, apart from two sites in Si₃N₄. Where we compared them, HSE06's gaps of such cells lay from about 1.5 eV under measured ones (SiO₂ and AlN) to about 1 over (Nb₂O₅), so whether a level near an edge is in a real film's gap isn't settled.", "check_against_measurements": "In HSE06, eleven vertical levels in amorphous oxides were 0.9 eV from measured absorption, photoemission and detrapping energies (root mean square), which misses our bar of 0.6, though an absorption also has the attraction that these leave out. The error in a change was 1.2 eV, against 2.1 for predicting none. HSE06's thermodynamic levels in two silicate glasses failed against redox potentials in melts: under 80% of pairs were in order, and changes were worse than predicting none. A melt compensates each charge and these cells don't, and the errors follow the defect's charge, by about 1 eV for each unit.", "definitions": "A level is the Fermi level at which two relaxed charges are equal in energy, whatever barrier lies between them. A vertical level keeps the atoms of its first charge, and has no attraction between electron and hole. Each method's edges are its own highest filled and lowest empty levels of the same cell with nothing added. They can be tail states, and they and the film's own traps can lie on the miscoordinated atoms that a fast quench leaves. U is the level at which a charge gains an electron less that at which it loses one. It is given only at sites where every carrier is on or beside the defect, and the spin on the Pb changes in both steps with no bond between anions made or broken, so its mean needn't be the difference of the mean levels. A carrier counts as spread if under about half of it lies in a sphere of 15 atoms' volume. So small a cell can't hold a shallow, hydrogen-like state. A state with no unpaired electron is spin-restricted. Each method has its own state of each charge, which is the lowest that it found, except that one with a spread carrier has to be 0.7 eV lower to count, and one with a carrier trapped elsewhere 0.5 eV. Charges that weren't tried can be lower, as the film itself can trap further carriers. A bond is any contact within 0.45 Å of the covalent radii's sum that no third atom bridges at over 80°. Formation energies have the Fermi level at the method's own valence edge, and exchange atoms with fcc Pb and fcc Al. They leave out what the glass itself gained, where undoing the defect shows a gain. If the Pb held all the change, its formal valence would be the charge plus 3.", "charges_tried": ["+1", "0", "−1"], "sites": 6, "levels": [{"charges": "+1/0", "above_valence_edge_in_hse06_ev": {"mean": 2.29, "standard_deviation": 0.21, "sites": 6}, "below_conduction_edge_in_hse06_ev": {"mean": 2.98, "standard_deviation": 0.26, "sites": 6}, "above_valence_edge_by_site_in_hse06_ev": [2.64, 2.01, 2.28, 2.18, 2.24, 2.38], "above_valence_edge_in_r2scan_ev": {"mean": 1.43, "standard_deviation": 0.21, "sites": 6}}, {"charges": "0/−1", "above_valence_edge_in_hse06_ev": {"mean": 1.91, "standard_deviation": 0.2, "sites": 6}, "below_conduction_edge_in_hse06_ev": {"mean": 3.36, "standard_deviation": 0.21, "sites": 6}, "above_valence_edge_by_site_in_hse06_ev": [1.81, 1.66, 2.17, 1.85, 1.81, 2.13], "above_valence_edge_in_r2scan_ev": {"mean": 1.19, "standard_deviation": 0.16, "sites": 6}}, {"charges": "+1/−1", "above_valence_edge_in_hse06_ev": {"mean": 2.1, "standard_deviation": 0.17, "sites": 6}, "below_conduction_edge_in_hse06_ev": {"mean": 3.17, "standard_deviation": 0.2, "sites": 6}, "above_valence_edge_by_site_in_hse06_ev": [2.23, 1.84, 2.22, 2.02, 2.03, 2.26], "above_valence_edge_in_r2scan_ev": {"mean": 1.31, "standard_deviation": 0.17, "sites": 6}}], "vertical_levels": [{"from_charge": "+1", "to_charge": "0", "above_valence_edge_in_hse06_ev": {"mean": 3.95, "standard_deviation": 0.14, "sites": 6}, "below_conduction_edge_in_hse06_ev": {"mean": 1.32, "standard_deviation": 0.19, "sites": 6}, "above_valence_edge_by_site_in_hse06_ev": [4.15, 3.98, 3.83, 3.84, 3.81, 4.08]}, {"from_charge": "0", "to_charge": "+1", "above_valence_edge_in_hse06_ev": {"mean": 0.74, "standard_deviation": 0.24, "sites": 6}, "below_conduction_edge_in_hse06_ev": {"mean": 4.53, "standard_deviation": 0.27, "sites": 6}, "above_valence_edge_by_site_in_hse06_ev": [1.11, 0.46, 0.81, 0.62, 0.57, 0.85]}, {"from_charge": "0", "to_charge": "−1", "above_valence_edge_in_hse06_ev": {"mean": 3.36, "standard_deviation": 0.27, "sites": 6}, "below_conduction_edge_in_hse06_ev": {"mean": 1.91, "standard_deviation": 0.3, "sites": 6}, "above_valence_edge_by_site_in_hse06_ev": [3.61, 2.85, 3.52, 3.34, 3.31, 3.53]}, {"from_charge": "−1", "to_charge": "0", "above_valence_edge_in_hse06_ev": {"mean": 0.58, "standard_deviation": 0.14, "sites": 6}, "below_conduction_edge_in_hse06_ev": {"mean": 4.69, "standard_deviation": 0.12, "sites": 6}, "above_valence_edge_by_site_in_hse06_ev": [0.37, 0.65, 0.79, 0.56, 0.53, 0.57]}], "u_by_charge_in_hse06_ev": {"0": {"mean": -0.38, "standard_deviation": 0.24, "sites": 6}}, "states_in_hse06": [{"charge": "+1", "sites_where_it_is_the_lowest_of_the_charges_tried_somewhere_in_the_gap": 6, "sites_by_unpaired_electrons": {"0": 6}, "bonds_of_the_added_Pb": {"O": {"mean_number": 5.0, "mean_length_angstrom": 2.14}}, "formation_energy_in_r2scan_ev": {"mean": 5.36, "standard_deviation": 0.54, "sites": 6}}, {"charge": "0", "sites_by_where_its_carriers_lie": {"on or beside the defect": 6}, "sites_where_it_is_the_lowest_of_the_charges_tried_somewhere_in_the_gap": 0, "sites_by_unpaired_electrons": {"1": 6}, "sites_by_element_with_most_spin": {"Pb": 4, "O": 2}, "spin_on_the_added_Pb_where_the_state_has_unpaired_electrons": {"mean": 0.27, "standard_deviation": 0.01, "sites": 6}, "bonds_of_the_added_Pb": {"O": {"mean_number": 4.3, "mean_length_angstrom": 2.21}, "La": {"mean_number": 0.2, "mean_length_angstrom": 3.29}}, "formation_energy_in_r2scan_ev": {"mean": 6.8, "standard_deviation": 0.65, "sites": 6}}, {"charge": "−1", "sites_by_where_its_carriers_lie": {"on or beside the defect": 6}, "sites_where_it_is_the_lowest_of_the_charges_tried_somewhere_in_the_gap": 6, "sites_by_unpaired_electrons": {"0": 6}, "bonds_of_the_added_Pb": {"O": {"mean_number": 3.7, "mean_length_angstrom": 2.3}, "La": {"mean_number": 0.5, "mean_length_angstrom": 3.17}}, "formation_energy_in_r2scan_ev": {"mean": 7.99, "standard_deviation": 0.75, "sites": 6}}], "film": {"cells": 6, "atoms_in_a_cell": {"Al": 21, "La": 21, "O": 63}, "atoms_of_all_its_cells_by_number_of_bonds_in_r2scan": {"Al": {"4": 109, "5": 17}, "La": {"5": 3, "6": 33, "7": 62, "8": 23, "9": 5}, "O": {"3": 127, "4": 239, "5": 12}}, "density_in_r2scan_rvv10_g_per_cm3": 4.96, "static_dielectric_constant_in_r2scan": 16.1, "electronic_dielectric_constant_in_r2scan": 3.51, "gap_in_hse06_ev": 5.27, "gap_in_r2scan_ev": 4.18, "cells_found_to_trap_one_hole_stably_with_nothing_added_in_hse06": "6 of 6", "level_of_that_hole_above_valence_edge_in_hse06_ev": {"mean": 0.91, "standard_deviation": 0.12, "sites": 6}, "cells_found_to_trap_one_electron_stably_with_nothing_added_in_hse06": "6 of 6", "level_of_that_electron_above_valence_edge_in_hse06_ev": {"mean": 4.81, "standard_deviation": 0.15, "sites": 6}}, "run_times": ["a batch of r²SCAN relaxations in our DFT code, 91 runs (105 atoms): 17 to 765 s each on 16 vCPUs (AMD EPYC).", "a batch of r²SCAN single points in our DFT code, 6 runs (105 atoms): 11 to 14 s each on 16 vCPUs (AMD EPYC).", "a batch of HSE06 relaxations in our DFT code, 30 runs (105 atoms): 90 to 777 s each on 16 vCPUs (AMD EPYC).", "a batch of HSE06 single points in our DFT code, 12 runs (105 atoms): 31 to 749 s each on 16 vCPUs (AMD EPYC)."]}